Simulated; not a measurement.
{"formula": "Rb2S", "space_group": "Fm-3m", "property": "relaxed structure and ground state", "method": {"name": "B3LYP", "program": "dft", "in_general": "The crystal is relaxed with density functional theory in a plane-wave PAW code, using B3LYP, a hybrid functional that was fitted to molecules, with a fifth of exact exchange, with spin. DFT starts from a learned potential's guess (PET-MAD or PET-OMat) where that lies near the starting structure, and from the starting structure too where the guess goes far. A few collinear magnetic orders are tried wherever a moment survives, and the relaxation keeps the starting symmetry unless such an order lowers it. All this is at 0 K, for perfectly ordered crystals, without zero-point energy, spin–orbit coupling, a Hubbard U or long-range dispersion forces. Here r²SCAN relaxes each crystal first and searches its magnetic orders. B3LYP then relaxes it again on a coarser k-mesh, and its energy is corrected to the usual mesh by the change that r²SCAN shows between the two. In HSE06, where we tested it, that leaves an error of about 2 meV per atom in an insulator, and up to 20 in a metal. Where both functionals give a crystal no moments and a gap of over 0.15 eV, and r²SCAN shows that the coarser mesh displaces its structure, that is corrected in the same way."}, "values": {"volume_Å3_per_atom": 40.96, "density_g_per_cm3": 2.74, "formation_energy_eV_per_atom": -1.207, "band_gap_eV": 3.13, "least_direct_gap_eV": 3.46, "magnetic_order": "none"}, "structure": {"cell": {"a": 7.892}, "sites": [["Rb", "8c", 0.25, 0.25, 0.25], ["S", "4a", 0, 0, 0]], "relaxed_in": "B3LYP", "starting_structure": "a measured one from the Crystallography Open Database", "before_relaxation": {"space_group": "Fm-3m", "cell": {"a": 7.65}, "sites": [["Rb", "8c", 0.25, 0.25, 0.25], ["S", "4a", 0, 0, 0]]}}, "measured": ["Measured at an unlisted temperature: a = 7.650 Å (Wyckoff, Crystal Structures, volume 1, 1963; COD 9009068). The relaxed volume is 9.8% larger."], "notes_on_the_results": {"notes": ["Relaxed Rb₂S: space group Fm-3m, 3 atoms in the primitive cell, 40.96 Å³ per atom, 2.74 g/cm³", "Neighbours: Rb has 4 S at 3.42 Å [RbS₄ tetrahedron]. S has 8 Rb at 3.42 Å [SRb₈ cube]. The shortest Rb–Rb distance is 3.95 Å.", "Formation energy: −1.207 eV per atom, from bcc Rb (space group Im-3m) and orthorhombic S₈ (space group Fddd).", "Magnetism: no moments.", "r²SCAN had relaxed the crystal to 39.09 Å³ per atom.", "Band gap (B3LYP): 3.13 eV, indirect, from X to Γ. The least direct gap is 3.46 eV, at Γ. On this structure r²SCAN's gap is 2.26 eV, and its least direct gap is 2.58 eV."]}, "run_times": {"this_calculation": ["r²SCAN single point, 3 runs (3 atoms): from 3 s (5×5×5 k-mesh, spin-polarised) to 3 s (4×4×4 k-mesh) on 4 vCPUs (AMD EPYC), summing to 9 s.", "r²SCAN relaxation, 2 runs (3 atoms): 3 s (5×5×5 k-mesh, 4 steps) and 4 s (7×7×7 k-mesh, 2 steps) on 4 vCPUs (AMD EPYC).", "B3LYP relaxation (3 atoms, 4×4×4 k-mesh, 4 steps): 11 s on 16 vCPUs (Intel Xeon).", "r²SCAN single point with band energies, 2 runs (3 atoms, 4×4×4 k-mesh): 3 s (bands at 33 k-points) and 3 s (bands at 6 k-points) on 4 vCPUs (AMD EPYC).", "B3LYP single point (3 atoms, 4×4×4 k-mesh): 5 s on 16 vCPUs (AMD EPYC).", "Together these used 5.7 vCPU-minutes."]}}